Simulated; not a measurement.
{"formula": "Mg2Pd3In5", "space_group": "Cmc2_1", "property": "plasma frequency and Fermi velocity", "method": {"name": "r²SCAN", "program": "The DFT code and BoltzTraP2 26.3.1", "known_error": "In our tests on 28 metals, its plasma frequencies missed the measured ones by 13% in the median and were mostly too high, most of all in the magnets Fe and FeSn, at 1.7 and 2.6 times the measured."}, "notes": ["BoltzTraP2 interpolated the bands from 1692 irreducible k-points. The sums over the Fermi surface are at 300 K, without spin–orbit coupling. The plasma frequency is Drude's, unscreened. All electrons are taken to have one mean free path λ, which isn't calculated. Correlations that make electrons heavier are left out."], "values": {"plasma_frequency_eV": 4.97, "rms_fermi_velocity_1e5_m_per_s": 7.41, "resistivity_times_mean_free_path_1e-16_ohm_m2": 15.9, "lowest_plasma_frequency_eV": 3.74, "highest_plasma_frequency_eV": 6.13, "resistivity_times_mean_free_path_along_best_axis_1e-16_ohm_m2": 11.4, "resistivity_times_mean_free_path_along_worst_axis_1e-16_ohm_m2": 25.8}, "structure": {"cell": {"a": 4.494, "b": 29.205, "c": 6.189}, "sites": [["Mg", "4a", 0, 0.017, 0], ["Mg", "4a", 0, 0.3492, 0.0885], ["Pd", "4a", 0, 0.1132, 0.7954], ["Pd", "4a", 0, 0.2888, 0.7544], ["Pd", "4a", 0, 0.4635, 0.7731], ["In", "4a", 0, 0.0876, 0.3685], ["In", "4a", 0, 0.2028, 0.9836], ["In", "4a", 0, 0.2148, 0.4891], ["In", "4a", 0, 0.374, 0.5745], ["In", "4a", 0, 0.4464, 0.218]], "relaxed_in": "r²SCAN", "starting_structure": "a calculated one from the Alexandria database"}, "ground_state": {"method": "r²SCAN", "program": "dft", "energy_above_hull_meV_per_atom": 64, "magnetic_order": "none"}, "notes_on_the_results": {"notes": ["The plasma frequency is 6.13 eV along a, 4.75 along c and 3.74 along b, with a root mean square of 4.97. On their own k-mesh, these sums have 0.35 states per eV and atom at the Fermi level.", "The resistivity times λ is 11.4 × 10⁻¹⁶ Ω m² along a, 16.2 along c and 25.8 along b, with a harmonic mean of 15.9."]}, "run_times": {"this_property": ["r²SCAN single point with band energies, 11 runs (20 atoms, 189 k-points): from 34 s (bands at 112 k-points) to 3.8 min (bands at 564 k-points) on 16 vCPUs, summing to 24 min.", "BoltzTraP2, band interpolation and Boltzmann transport, 5 runs (20 atoms): from 8 s (15 bands, 62 irreducible k-points) to 26 s (14 bands, 1,692 irreducible k-points) on 4 vCPUs (AMD EPYC), summing to 65 s.", "Together these used 6.5 vCPU-hours."]}}